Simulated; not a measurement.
{"material": "Al₀.₈₁₂₅Ga₀.₁₈₇₅N/In₀.₁₂₅Al₀.₃₇₅Ga₀.₅N on GaN(0001)", "family": "junctions of wurtzite nitrides and oxides", "design": {"substrate": "GaN", "face": "0001", "first": "Al0.8125Ga0.1875N", "second": "In0.125Al0.375Ga0.5N"}, "junction": "Al₀.₈₁₂₅Ga₀.₁₈₇₅N/In₀.₁₂₅Al₀.₃₇₅Ga₀.₅N on GaN(0001)", "substrate": "GaN", "face": "0001", "method": "VASP 6.6.1, with our DFT code for larger cells. Each layer is strained to the substrate's lattice and relaxed in r²SCAN+rVV10. Its band edges are HSE06's, plus the shift that spin–orbit coupling gives the valence edge in r²SCAN. A superlattice of the two, relaxed in r²SCAN, lines them up. An alloy's conduction edge is the centre of its lowest unfolded valley. For the second layer, our DFT code then relaxed the small cell and several random ones of 256 atoms in r²SCAN+rVV10, under the same strain, and calculated their levels in HSE06. The random cells' mean edges take the place of the small cell's. They are lined up with that cell by the mean potential at their atoms. The two programs' energies are matched at the small cell's highest filled and lowest empty levels, and our DFT code's unfolded weights are scaled to match VASP's in the small cell. The superlattice, the spin–orbit shift and the structures that are shown are the small cell's.", "check_against_measurements": {"summary": "Against ten measured wurtzite junctions, all with GaN or ZnO as one side, changes in the barrier for holes were worse than predicting none. That comes from ScAlN on GaN, which missed a second-hand value (Jin et al., 2020, as quoted by Lonergan et al., 2026) by 0.79 eV. Our DFT code gives the same barrier within 0.01, and the cause is unchecked. Scandium was left out of these rules after that was seen. The other nine missed by 0.07 on average, where their measured barriers average only 0.11 and none is over 0.25, so they miss the bar too. Of four barriers for electrons, two came out at about half the measured value, and one at over twice it. Larger barriers are unchecked, and the gaps weren't scored.", "properties": {"barrier for electrons": {"bar": "missed, with only four measured junctions against the six needed, which were 0.18 eV off on barriers that average 0.33", "least_change_taken_as_resolved": "0.35 eV"}, "barrier for holes": {"bar": "missed, with an error in a change of 0.25 eV, or 0.09 without one junction with scandium, where predicting no change has 0.17 and the bar is half of that", "least_change_taken_as_resolved": "0.35 eV"}}, "failed": {"barrier for holes, counting one junction with scandium, which was then left out of the family": "an error in a change of 0.25 eV, against a bar of 0.09 and 0.17 for predicting no change"}}, "limits": "The atoms are at rest and the interfaces abrupt. Each layer is taken as coherent and uniform, whether or not it could be grown so. This method's gaps are mostly too small, by up to about 0.3 eV in cubic III–V compounds, 0.5 in cubic II–VI ones and 0.9 in ZnO, so it can close a narrow gap that is really open. On this polar face the layers' polarisation gives them fields. The barriers are the steps at the interfaces, without those. In the second layer, the small cell lines indium up in a chain, which tends to lift and split its top valence levels. That is why the edges are from larger cells. The splitting and the structures that are shown, the superlattice's too, have the chain, and aren't the random alloy's. The random cells' standard errors are only from the scatter between them, and their edges aren't known to have converged with their size. In the second layer, the highest level of some random cells is a tail state with little of Γ's weight, and their band itself lies lower. The alloy of the first layer has only its small cell. An alloy's small cell can split its top valence bands without any strain, which lifts its valence edge. The small cell also mixes the valleys, so the conduction edge can lie 0.3 eV or more above the cell's lowest level, and is then uncertain by about 0.1. The line-up is the mean over two cuts of the alloy's cell, of which the first is shown. The check against measurements was made without the larger cells, so it doesn't test that step.", "definition": "A barrier is the step in energy that a carrier meets in passing from the first layer into the second, as the mean of the superlattice's two interfaces. For electrons it is the second layer's conduction edge less the first's, and for holes the first layer's valence edge less the second's.", "barriers_eV": {"HSE06": {"electrons": -0.961, "holes": -0.271}, "HSE06 with spin–orbit coupling": {"electrons": -0.961, "holes": -0.272}}, "alignment_as_calculated": "of type I, with both carriers in the second layer, though its smaller barrier is near enough to zero for the method's error to change the type", "fields_along_0001_in_the_superlattices_layers_MV_per_cm": [4.5, -4.0], "first_layer": {"material": "Al0.8125Ga0.1875N", "cell": "one special quasirandom structure of 32 atoms", "unstrained_a_by_Vegards_law_A": 3.117, "mean_strain_in_plane_percent": 2.09, "strain_along_growth_axis_percent": -1.05, "mean_tensile_stress_in_plane_GPa": 9.5, "mean_bond_lengths_A": {"Al–N": 1.911, "Ga–N": 1.961}, "band_gap_eV": {"HSE06": 4.669, "HSE06 with spin–orbit coupling": 4.669}, "HSE06_valleys_above_conduction_edge_eV": {"Γ": [0.0], "U": [1.28, 1.28, 1.28], "K": [1.68], "M": [1.86, 1.84, 1.84]}, "r2SCAN_splitting_of_top_two_valence_bands_by_strain_and_the_cells_low_symmetry_eV": 0.311, "structure_before_relaxing": {"cell_A": [[6.364, 0.0, 0.0], [-3.182, 5.511, 0.0], [0.0, 0.0, 9.897]], "symbols": ["Al", "N", "Al", "N", "Al", "N", "Al", "N", "Al", "N", "Al", "N", "Al", "N", "Ga", "N", "Ga", "N", "Al", "N", "Al", "N", "Al", "N", "Ga", "N", "Al", "N", "Al", "N", "Al", "N"], "positions_A": [[0.0, 1.837, 1.237], [0.0, 1.837, 3.093], [1.591, 0.919, 3.711], [1.591, 0.919, 0.619], [0.0, 1.837, 6.185], [0.0, 1.837, 8.041], [1.591, 0.919, 8.66], [1.591, 0.919, 5.567], [-1.591, 4.593, 1.237], [-1.591, 4.593, 3.093], [0.0, 3.674, 3.711], [0.0, 3.674, 0.619], [-1.591, 4.593, 6.185], [-1.591, 4.593, 8.041], [0.0, 3.674, 8.66], [0.0, 3.674, 5.567], [3.182, 1.837, 1.237], [3.182, 1.837, 3.093], [4.773, 0.919, 3.711], [4.773, 0.919, 0.619], [3.182, 1.837, 6.185], [3.182, 1.837, 8.041], [4.773, 0.919, 8.66], [4.773, 0.919, 5.567], [1.591, 4.593, 1.237], [1.591, 4.593, 3.093], [3.182, 3.674, 3.711], [3.182, 3.674, 0.619], [1.591, 4.593, 6.185], [1.591, 4.593, 8.041], [3.182, 3.674, 8.66], [3.182, 3.674, 5.567]]}, "structure_after_relaxing": {"cell_A": [[6.364, 0.0, 0.0], [-3.182, 5.511, 0.0], [0.0, 0.0, 9.915]], "symbols": ["Al", "N", "Al", "N", "Al", "N", "Al", "N", "Al", "N", "Al", "N", "Al", "N", "Ga", "N", "Ga", "N", "Al", "N", "Al", "N", "Al", "N", "Ga", "N", "Al", "N", "Al", "N", "Al", "N"], "positions_A": [[0.001, 1.831, 1.225], [-0.001, 1.833, 3.133], [1.588, 0.917, 3.703], [1.556, 0.898, 0.632], [0.002, 1.836, 6.159], [0.003, 1.798, 8.053], [1.588, 0.917, 8.637], [1.591, 0.918, 5.602], [-1.595, 4.597, 1.225], [-1.595, 4.594, 3.133], [-0.005, 3.671, 3.698], [-0.034, 3.655, 0.688], [-1.592, 4.595, 6.159], [-1.624, 4.615, 8.053], [-0.003, 3.673, 8.639], [-0.003, 3.672, 5.603], [3.183, 1.838, 1.214], [3.183, 1.838, 3.181], [4.776, 0.922, 3.715], [4.809, 0.94, 0.608], [3.18, 1.836, 6.167], [3.178, 1.835, 8.076], [4.775, 0.92, 8.623], [4.773, 0.922, 5.612], [1.598, 4.597, 1.225], [1.594, 4.595, 3.19], [3.187, 3.675, 3.715], [3.218, 3.695, 0.608], [1.591, 4.593, 6.155], [1.622, 4.611, 8.055], [3.184, 3.675, 8.623], [3.185, 3.672, 5.612]]}}, "second_layer": {"material": "In0.125Al0.375Ga0.5N", "cell": "one special quasirandom structure of 32 atoms, and 12 random cells of 256 for its edges", "unstrained_a_by_Vegards_law_A": 3.197, "mean_strain_in_plane_percent": -0.47, "strain_along_growth_axis_percent": 0.5, "mean_tensile_stress_in_plane_GPa": -1.8, "mean_bond_lengths_A": {"Al–N": 1.903, "Ga–N": 1.951, "In–N": 2.091}, "band_gap_eV": {"HSE06": 3.437, "HSE06 with spin–orbit coupling": 3.436}, "standard_errors_of_the_random_cells_mean_eV": {"valence_edge": 0.015, "conduction_edge": 0.004, "gap": 0.018}, "small_cells_HSE06_valleys_above_its_own_conduction_edge_eV": {"Γ": [0.0], "U": [1.97, 1.94, 1.94], "K": [2.6], "M": [2.92, 2.81, 2.81]}, "small_cells_r2SCAN_splitting_of_top_two_valence_bands_by_strain_and_its_low_symmetry_eV": 0.23, "small_cells_own_highest_level_above_the_valence_edge_eV": 0.18, "structure_before_relaxing": {"cell_A": [[6.364, 0.0, 0.0], [-3.182, 5.511, 0.0], [0.0, 0.0, 10.367]], "symbols": ["Al", "N", "Ga", "N", "In", "N", "Ga", "N", "Al", "N", "Ga", "N", "In", "N", "Ga", "N", "Ga", "N", "Ga", "N", "Al", "N", "Al", "N", "Ga", "N", "Ga", "N", "Al", "N", "Al", "N"], "positions_A": [[0.0, 1.837, 1.296], [0.0, 1.837, 3.24], [1.591, 0.919, 3.888], [1.591, 0.919, 0.648], [0.0, 1.837, 6.48], [0.0, 1.837, 8.423], [1.591, 0.919, 9.071], [1.591, 0.919, 5.832], [-1.591, 4.593, 1.296], [-1.591, 4.593, 3.24], [0.0, 3.674, 3.888], [0.0, 3.674, 0.648], [-1.591, 4.593, 6.48], [-1.591, 4.593, 8.423], [0.0, 3.674, 9.071], [0.0, 3.674, 5.832], [3.182, 1.837, 1.296], [3.182, 1.837, 3.24], [4.773, 0.919, 3.888], [4.773, 0.919, 0.648], [3.182, 1.837, 6.48], [3.182, 1.837, 8.423], [4.773, 0.919, 9.071], [4.773, 0.919, 5.832], [1.591, 4.593, 1.296], [1.591, 4.593, 3.24], [3.182, 3.674, 3.888], [3.182, 3.674, 0.648], [1.591, 4.593, 6.48], [1.591, 4.593, 8.423], [3.182, 3.674, 9.071], [3.182, 3.674, 5.832]]}, "structure_after_relaxing": {"cell_A": [[6.364, 0.0, 0.0], [-3.182, 5.511, 0.0], [0.0, 0.0, 10.39]], "symbols": ["Al", "N", "Ga", "N", "In", "N", "Ga", "N", "Al", "N", "Ga", "N", "In", "N", "Ga", "N", "Ga", "N", "Ga", "N", "Al", "N", "Al", "N", "Ga", "N", "Ga", "N", "Al", "N", "Al", "N"], "positions_A": [[-0.019, 1.826, 1.28], [-0.022, 1.824, 3.188], [1.598, 0.923, 3.809], [1.56, 0.901, 0.739], [0.01, 1.843, 6.513], [-0.026, 1.822, 8.635], [1.612, 0.931, 9.181], [1.732, 1.0, 5.73], [-1.61, 4.582, 1.28], [-1.613, 4.58, 3.188], [0.007, 3.679, 3.809], [-0.031, 3.656, 0.739], [-1.581, 4.598, 6.513], [-1.617, 4.578, 8.635], [0.021, 3.686, 9.181], [0.141, 3.756, 5.73], [3.191, 1.843, 1.28], [3.196, 1.845, 3.212], [4.756, 0.909, 3.88], [4.791, 0.929, 0.612], [3.183, 1.838, 6.481], [3.214, 1.856, 8.433], [4.757, 0.909, 9.105], [4.652, 0.849, 5.844], [1.6, 4.598, 1.28], [1.605, 4.601, 3.212], [3.165, 3.664, 3.88], [3.2, 3.685, 0.612], [1.592, 4.593, 6.481], [1.623, 4.611, 8.433], [3.166, 3.665, 9.105], [3.061, 3.604, 5.844]]}}, "superlattice_before_relaxing": {"cell_A": [[6.364, 0.0, 0.0], [-3.182, 5.511, 0.0], [0.0, 0.0, 30.457]], "symbols": ["Al", "N", "Al", "N", "Al", "N", "Al", "N", "Al", "N", "Al", "N", "Al", "N", "Ga", "N", "Ga", "N", "Al", "N", "Al", "N", "Al", "N", "Ga", "N", "Al", "N", "Al", "N", "Al", "N", "Al", "N", "Al", "N", "Al", "N", "Al", "N", "Ga", "N", "Al", "N", "Ga", "N", "Al", "N", "Al", "N", "Ga", "N", "In", "N", "Ga", "N", "Al", "N", "Ga", "N", "In", "N", "Ga", "N", "Ga", "N", "Ga", "N", "Al", "N", "Al", "N", "Ga", "N", "Ga", "N", "Al", "N", "Al", "N", "Al", "N", "Ga", "N", "Al", "N", "Ga", "N", "Ga", "N", "Ga", "N", "Ga", "N", "Ga", "N"], "positions_A": [[0.001, 1.831, 1.225], [-0.001, 1.833, 3.133], [1.588, 0.917, 3.703], [1.556, 0.898, 0.632], [0.002, 1.836, 6.159], [0.003, 1.798, 8.053], [1.588, 0.917, 8.637], [1.591, 0.918, 5.602], [-1.595, 4.597, 1.225], [-1.595, 4.594, 3.133], [-0.005, 3.671, 3.698], [-0.034, 3.655, 0.688], [-1.592, 4.595, 6.159], [-1.624, 4.615, 8.053], [-0.003, 3.673, 8.639], [-0.003, 3.672, 5.603], [3.183, 1.838, 1.214], [3.183, 1.838, 3.181], [4.776, 0.922, 3.715], [4.809, 0.94, 0.608], [3.18, 1.836, 6.167], [3.178, 1.835, 8.076], [4.775, 0.92, 8.623], [4.773, 0.922, 5.612], [1.598, 4.597, 1.225], [1.594, 4.595, 3.19], [3.187, 3.675, 3.715], [3.218, 3.695, 0.608], [1.591, 4.593, 6.155], [1.622, 4.611, 8.055], [3.184, 3.675, 8.623], [3.185, 3.672, 5.612], [0.001, 1.831, 11.139], [-0.001, 1.833, 13.048], [1.588, 0.917, 13.618], [1.556, 0.898, 10.546], [-1.595, 4.597, 11.139], [-1.595, 4.594, 13.048], [-0.005, 3.671, 13.612], [-0.034, 3.655, 10.603], [3.183, 1.838, 11.128], [3.183, 1.838, 13.095], [4.776, 0.922, 13.629], [4.809, 0.94, 10.523], [1.598, 4.597, 11.14], [1.594, 4.595, 13.105], [3.187, 3.675, 13.629], [3.218, 3.695, 10.523], [-0.019, 1.826, 16.152], [-0.022, 1.824, 18.06], [1.598, 0.923, 18.681], [1.56, 0.901, 15.611], [0.01, 1.843, 21.385], [-0.026, 1.822, 23.507], [1.612, 0.931, 24.053], [1.732, 1.0, 20.602], [-1.61, 4.582, 16.152], [-1.613, 4.58, 18.06], [0.007, 3.679, 18.681], [-0.031, 3.656, 15.611], [-1.581, 4.598, 21.385], [-1.617, 4.578, 23.507], [0.021, 3.686, 24.053], [0.141, 3.756, 20.602], [3.191, 1.843, 16.152], [3.196, 1.845, 18.084], [4.756, 0.909, 18.752], [4.791, 0.929, 15.484], [3.183, 1.838, 21.353], [3.214, 1.856, 23.305], [4.757, 0.909, 23.977], [4.652, 0.849, 20.716], [1.6, 4.598, 16.152], [1.605, 4.601, 18.084], [3.165, 3.664, 18.752], [3.2, 3.685, 15.484], [1.592, 4.593, 21.353], [1.623, 4.611, 23.305], [3.166, 3.665, 23.977], [3.061, 3.604, 20.716], [-0.019, 1.826, 26.542], [-0.022, 1.824, 28.449], [1.598, 0.923, 29.071], [1.56, 0.901, 26.001], [-1.61, 4.582, 26.542], [-1.613, 4.58, 28.449], [0.007, 3.679, 29.071], [-0.031, 3.656, 26.001], [3.191, 1.843, 26.542], [3.196, 1.845, 28.474], [4.756, 0.909, 29.142], [4.791, 0.929, 25.874], [1.6, 4.598, 26.542], [1.605, 4.601, 28.474], [3.165, 3.664, 29.142], [3.2, 3.685, 25.874]]}, "superlattice_after_relaxing": {"cell_A": [[6.364, 0.0, 0.0], [-3.182, 5.511, 0.0], [0.0, 0.0, 30.457]], "symbols": ["Al", "N", "Al", "N", "Al", "N", "Al", "N", "Al", "N", "Al", "N", "Al", "N", "Ga", "N", "Ga", "N", "Al", "N", "Al", "N", "Al", "N", "Ga", "N", "Al", "N", "Al", "N", "Al", "N", "Al", "N", "Al", "N", "Al", "N", "Al", "N", "Ga", "N", "Al", "N", "Ga", "N", "Al", "N", "Al", "N", "Ga", "N", "In", "N", "Ga", "N", "Al", "N", "Ga", "N", "In", "N", "Ga", "N", "Ga", "N", "Ga", "N", "Al", "N", "Al", "N", "Ga", "N", "Ga", "N", "Al", "N", "Al", "N", "Al", "N", "Ga", "N", "Al", "N", "Ga", "N", "Ga", "N", "Ga", "N", "Ga", "N", "Ga", "N"], "positions_A": [[-0.004, 1.834, 1.209], [-0.005, 1.835, 3.112], [1.583, 0.914, 3.696], [1.545, 0.892, 0.615], [-0.003, 1.832, 6.162], [-0.001, 1.794, 8.05], [1.585, 0.915, 8.645], [1.586, 0.915, 5.589], [-1.595, 4.59, 1.209], [-1.595, 4.59, 3.112], [-0.01, 3.669, 3.7], [-0.046, 3.648, 0.616], [-1.597, 4.593, 6.162], [-1.628, 4.613, 8.05], [-0.007, 3.67, 8.648], [-0.007, 3.67, 5.596], [3.172, 1.832, 1.203], [3.176, 1.834, 3.162], [4.771, 0.919, 3.705], [4.804, 0.936, 0.612], [3.176, 1.834, 6.168], [3.176, 1.834, 8.072], [4.772, 0.918, 8.637], [4.769, 0.918, 5.597], [1.581, 4.587, 1.205], [1.585, 4.589, 3.166], [3.181, 3.672, 3.705], [3.213, 3.692, 0.612], [1.588, 4.591, 6.161], [1.62, 4.61, 8.055], [3.181, 3.673, 8.637], [3.18, 3.67, 5.597], [0.003, 1.832, 11.155], [0.006, 1.837, 13.056], [1.585, 0.915, 13.655], [1.555, 0.898, 10.547], [-1.594, 4.598, 11.155], [-1.589, 4.598, 13.056], [-0.007, 3.67, 13.648], [-0.035, 3.654, 10.604], [3.179, 1.836, 11.152], [3.182, 1.837, 13.114], [4.785, 0.926, 13.646], [4.808, 0.94, 10.533], [1.595, 4.595, 11.162], [1.593, 4.594, 13.121], [3.194, 3.681, 13.646], [3.218, 3.694, 10.533], [0.001, 1.838, 16.155], [-0.005, 1.835, 18.067], [1.61, 0.929, 18.688], [1.557, 0.899, 15.558], [0.008, 1.842, 21.385], [-0.028, 1.821, 23.516], [1.614, 0.932, 24.043], [1.733, 1.001, 20.616], [-1.589, 4.593, 16.155], [-1.596, 4.59, 18.067], [0.019, 3.685, 18.688], [-0.034, 3.654, 15.554], [-1.583, 4.598, 21.385], [-1.619, 4.577, 23.516], [0.023, 3.688, 24.043], [0.142, 3.757, 20.616], [3.193, 1.844, 16.136], [3.2, 1.847, 18.081], [4.764, 0.914, 18.735], [4.818, 0.945, 15.53], [3.187, 1.84, 21.346], [3.218, 1.858, 23.31], [4.756, 0.909, 23.982], [4.655, 0.851, 20.714], [1.602, 4.599, 16.133], [1.608, 4.603, 18.079], [3.173, 3.67, 18.735], [3.228, 3.7, 15.53], [1.596, 4.596, 21.346], [1.627, 4.614, 23.31], [3.165, 3.665, 23.982], [3.064, 3.606, 20.714], [-0.013, 1.83, 26.525], [-0.012, 1.83, 28.429], [1.571, 0.907, 29.094], [1.562, 0.902, 25.996], [-1.604, 4.585, 26.525], [-1.603, 4.586, 28.429], [-0.02, 3.663, 29.096], [-0.029, 3.658, 25.996], [3.182, 1.837, 26.553], [3.176, 1.834, 28.506], [4.775, 0.92, 29.113], [4.787, 0.927, 25.891], [1.591, 4.593, 26.553], [1.585, 4.589, 28.505], [3.184, 3.676, 29.113], [3.196, 3.682, 25.891]]}, "run_times": ["r²SCAN+rVV10 relaxation of the 32-atom cell in our DFT code (32 atoms): 13 s on 16 vCPUs (AMD EPYC).", "HSE06 levels of the 32-atom cell in our DFT code (32 atoms): 69 s on 16 vCPUs (Intel Xeon).", "r²SCAN+rVV10 relaxation of a random cell of 256 atoms in our DFT code, 12 runs (256 atoms): 131 to 962 s each on 32 vCPUs (AMD EPYC, Intel Xeon).", "HSE06 levels of a random cell of 256 atoms in our DFT code, 6 runs (256 atoms): 112 to 380 s each on 32 vCPUs (AMD EPYC, Intel Xeon).", "HSE06 levels of a random cell of 256 atoms in our DFT code, 6 runs (256 atoms): 15 to 24 s each on one H100."]}